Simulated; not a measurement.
{"formula": "Sr2NiAgAs4", "space_group": "Amm2", "property": "optical response and colour of a metal", "method": {"name": "r²SCAN", "program": "dft", "known_error": "In our tests on 21 metals, its reflectance near 633 nm missed the measured one by 4 percentage points in the median, but by 19 to 28 in copper, TiN and AuAl₂, and in an earlier test by 38 in VN."}, "notes": ["The spectrum is that of independent particles, without local fields or spin–orbit coupling. The free electrons' damping isn't calculated, but taken as 0.1 eV. The transitions between bands are smeared by 0.1 eV, and their lifetimes, which would smooth peaks and dips, are left out.", "A reflectance is a flat surface's at normal incidence, and the colour is that of its mirror reflection in daylight. They and ε are means over polarisations. The film is free-standing and has that mean ε, and the sunlight is AM1.5G. The sphere is far smaller than the wavelength, and a value for a range is a mean over photon energy.", "The lowest plasmon is taken as the first energy at which ε₁ rises through zero with an ε₂ under 2, or under 5 if that zero is sharp. The strongest peak of energy loss can lie far higher. Over 8 eV ε₁ often grazes zero, so the plasmon can be many eV wide, and another zero could have counted. Its energy hasn't been tested against measurement."], "structure": {"cell": {"a": 4.602, "b": 4.452, "c": 17.029}, "sites": [["Sr", "2a", 0, 0, 0], ["Sr", "2b", 0.5, 0, 0.2106], ["Ni", "2a", 0, 0, 0.7907], ["Ag", "2b", 0.5, 0, 0.4311], ["As", "2a", 0, 0, 0.3494], ["As", "2a", 0, 0, 0.6484], ["As", "2b", 0.5, 0, 0.5802], ["As", "2b", 0.5, 0, 0.8455]], "relaxed_in": "r²SCAN", "starting_structure": "a calculated one from the Open Quantum Materials Database"}, "values": {"unscreened_plasma_energy_of_free_electrons_eV": 4.45, "least_unscreened_plasma_energy_over_polarisations_eV": 2.1, "polarisation_of_plasmon_and_onset": "along a", "lowest_plasmon_eV": 13.63, "interband_onset_eV": null, "reflectance_percent": {"450 nm": 37, "550 nm": 41, "633 nm": 47, "650 nm": 49}, "permittivity_at_633_nm": {"ε1": -0.64, "ε2": 8.7}, "interband_ε2": {"0.5 eV": 56, "0.75 eV": 24, "1 eV": 15, "1.25 eV": 13, "1.5 eV": 11, "2 eV": 8.4, "3 eV": 8.3, "5 eV": 7.6}, "plasmonic_quality_−ε1/ε2_at_633_nm": 0.07, "colour_CIELAB": {"L*": 71, "a*": 3, "b*": 6, "C*": 7}, "sunlight_absorbed_by_an_opaque_piece_percent": 47, "daylight_through_a_10_nm_film_percent": 46, "width_of_hyperbolic_range_eV": 0.44, "absorption_of_a_small_sphere_in_water_um2_per_um3": {"400 to 700 nm": 21, "700 to 1350 nm": 7.4}, "mean_interband_ε2_from_800_to_2500_nm": 20}, "ground_state": {"method": "r²SCAN", "program": "dft", "energy_above_hull_meV_per_atom": 87, "magnetic_order": "none"}, "notes_on_the_results": {"notes": ["The free electrons' plasma energy is 4.45 eV (6.1 along a, 4.2 along b and 2.1 along c). The plasmon is given for light polarised along a, where the crystal conducts best. That polarisation's ε₁ first rises through zero at 3.49 eV, but with an ε₂ of 9.1 that is too damped to count as a plasmon. The lowest zero that is sharp, or has little loss, is the plasmon at 13.63 eV.", "For light polarised along a, the ε₂ of the transitions between bands is already over 1 at 0.3 eV, the lowest energy that is looked at, so no onset is given. A clear window, in which it stays under 1 just above the plasmon, is looked for only where the plasmon lies under 5 eV.", "At 633 nm, by axis, ε is −9.1 + 9.8i along a, −1.3 + 5.7i along b and 8.5 + 11i along c. Depending on the polarisation, it reflects 66% along a, 39% along b and 37% along c, a contrast of 29 points.", "The absorption of a small sphere of it in water has no strong, clear peak between 0.5 and 5 eV, but rises to 59 μm² per μm³ by 5 eV. The sphere's plasmon needs ε₁ near −3.5 and a small ε₂.", "From 1.12 eV to 1.56 eV the crystal is hyperbolic: ε₁ is negative for one polarisation and positive for another, and in both larger in size than ε₂. The loss matters least at 1.41 eV, where ε is −24 + 19i along a, −8.5 + 9.2i along b and 11 + 8.6i along c. Its lower end is set by the positive ε₁, and just beyond it ε is 6.1 + 6.4i along c. Its upper end is set by the positive ε₁, and just beyond it ε is 10 + 10i along c."]}, "run_times": {"this_property": ["r²SCAN single point with independent-particle optics (8 atoms, 384 k-points, 192-point k-mesh for the optics, 125 bands, k·p interpolation between the k-points): 2.8 min on 4 vCPUs (Intel Xeon)."]}}